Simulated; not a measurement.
{"series": "A molecule breaks one of a surface atom's bonds (the etchant: F₂; the proton's relay: none; the atom's end groups: F₃; the atom's bonds to the solid: 1; the earlier steps: 2 × HF; the kind of bond: one to the solid)", "what_changes": "the surface and its site", "about": "These values are gathered from the members' own records, and the series may have further members that aren't given here. A pair of members is compared in the methods that have both. The methods disagree on it if two put it in opposite orders, each by more than any stated margin, and it's otherwise too close to tell if one is within that margin. Signs are counted likewise. A percentage is null where the mean size is within the margin. Agreement between methods doesn't show that they're right.", "quantities": [{"quantity": "the reaction energy, in eV", "methods_and_checks": ["Plane-wave PAW DFT on slabs in the DFT code, with no zero-point terms. A learned potential proposed the structures, r²SCAN+rVV10 converged them, and any other method is a single point on those. Where 17 saddles from the same search were set against experiments, mostly for small molecules on silicon and metals, r²SCAN+rVV10's energy from the gas was off by 0.38 eV on average (70% of their mean size), and too low in 16. Against seven measured activation energies of eliminations from silanes, halodisilanes and germanes in the gas, r²SCAN+rVV10 with zero-point terms was off by 0.18 eV on average (8%), and missed our mark on the changes between like reactions (0.28 eV off, or about 100% of their mean size). On those molecules ωB97M-V (7%) and CCSD(T) (5%) met our marks. The highest step of one atom's removal didn't predict the measured activation energies of eight whole etches of Si and SiO₂, and missed our mark. Three of those, all by halogens or their atoms, had a stage for which no path to a stable product was found, and the other five were off by 0.8 eV on average (about 80%). RPBE has no dispersion term, so can put a state that dispersion binds, as it does a large adsorbed molecule, far too high. The methods' agreement is therefore also counted without it."], "members": [{"member": "Si(100)-(2×1), with one H on each dimer atom; site 1; (*Si)SiF₃; bond to *Si (a back bond)", "note": "Its own record lists a doubt. Earlier steps left its group in a pit, and the value includes the relief of any strain there.", "r²SCAN+rVV10": -8.04, "HSE06-D3(BJ)": -7.81, "rev-vdW-DF2": -7.66, "RPBE": -7.91, "ωB97M-V": -8.07}, {"member": "Si(111), with one H on each top Si atom; site 1; (*Si)SiF₃; bond to *Si (a back bond)", "note": "Its own record lists a doubt. A search for the etchant's first reaction there has a record of its own. Earlier steps left its group in a pit, and the value includes the relief of any strain there.", "r²SCAN+rVV10": -8.12, "HSE06-D3(BJ)": -7.89, "rev-vdW-DF2": -7.73, "RPBE": -7.9, "ωB97M-V": -8.16}, {"member": "α-cristobalite SiO₂(101) with 4.9 F per nm²; site 1; (*O)SiF₃; bond to *O (a back bond)", "note": "Its own record lists a doubt. A search for the etchant's first reaction there has a record of its own.", "r²SCAN+rVV10": -1.02, "HSE06-D3(BJ)": -0.93, "rev-vdW-DF2": -1.08, "RPBE": -1.34, "ωB97M-V": -0.99}], "agreement": {"margin": 0.03, "all methods but RPBE": {"on_each_member's_sign": {"agree": 3, "disagree": 0}, "on_each_pair's_order": {"agree": 3, "disagree": 0}}, "all methods": {"on_each_member's_sign": {"agree": 3, "disagree": 0}, "on_each_pair's_order": {"agree": 2, "disagree": 0, "too_close_to_tell": 1}}, "HSE06-D3(BJ) against r²SCAN+rVV10": {"on_each_member's_sign": {"agree": 3, "disagree": 0}, "on_each_pair's_order": {"agree": 3, "disagree": 0}, "mean_difference": 0.183, "mean_absolute_difference_as_percent_of_the_mean_size": 3.2, "mean_absolute_difference_in_changes_between_members_as_percent_of_their_mean_size": 2.0}, "rev-vdW-DF2 against r²SCAN+rVV10": {"on_each_member's_sign": {"agree": 3, "disagree": 0}, "on_each_pair's_order": {"agree": 3, "disagree": 0}, "mean_difference": 0.237, "mean_absolute_difference_as_percent_of_the_mean_size": 4.8, "mean_absolute_difference_in_changes_between_members_as_percent_of_their_mean_size": 6.3}, "ωB97M-V against r²SCAN+rVV10": {"on_each_member's_sign": {"agree": 3, "disagree": 0}, "on_each_pair's_order": {"agree": 3, "disagree": 0}, "mean_difference": -0.0133, "mean_absolute_difference_as_percent_of_the_mean_size": 0.6, "mean_absolute_difference_in_changes_between_members_as_percent_of_their_mean_size": 1.0}, "RPBE against r²SCAN+rVV10": {"on_each_member's_sign": {"agree": 3, "disagree": 0}, "on_each_pair's_order": {"agree": 2, "disagree": 0, "too_close_to_tell": 1}, "mean_difference": 0.01, "mean_absolute_difference_as_percent_of_the_mean_size": 3.9, "mean_absolute_difference_in_changes_between_members_as_percent_of_their_mean_size": 7.6}}}]}